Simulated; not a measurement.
{"formula": "YSnF7", "space_group": "P2_1", "property": "infrared spectrum", "method": {"name": "r²SCAN, from the harmonic vibrations at Γ and the Born charges", "program": "dft", "known_error": "In our tests of r²SCAN on 200 measured infrared and Raman lines of 41 crystals, half of the frequencies were within 1.6% and nine in ten within 7%, soft ones worst, but no intensity was compared with a measurement."}, "notes": ["By symmetry, the optical modes are 26A + 25B, seen in both Raman and infrared spectra.", "Only a few kinds of bond are examined in naming a mode's motion, so it may also stretch others.", "The lines are at their harmonic, transverse frequencies. Stability away from Γ wasn't calculated. Intensities are areas, averaged over directions and for a mole of the formula as it's written. A relative one has the largest as 100. Brackets give the direction of the field that is absorbed. Only the main shares of the kinetic energy are given.", "The values leave out spin–orbit coupling.", "The remaining notes are on the crystal's structure and ground state.", "A real form can lie above another if it is made at high pressure or temperature. DFT can also misrank two forms, as r²SCAN puts rutile above anatase, and hcp Co above bcc.", "The gap of a halide in r²SCAN is typically 25 to 35% too narrow, by our tests."], "caution": "Some of these results are doubtful; see the notes after them.", "values": {"infrared_active_lines": 51, "strongest_line_cm-1": 563, "its_intensity_km_per_mol": 372, "total_intensity_km_per_mol": 2581, "highest_polar_longitudinal_frequency_cm-1": 646, "lines": [{"frequency_cm-1": 39, "symmetry": "A (∥ b)", "relative_intensity": 0, "raman_active": true, "kinetic_energy": "F 98%"}, {"frequency_cm-1": 41, "symmetry": "B (⊥ b)", "relative_intensity": 0, "raman_active": true, "kinetic_energy": "F 97%"}, {"frequency_cm-1": 61, "symmetry": "A (∥ b)", "relative_intensity": 0, "raman_active": true, "kinetic_energy": "F 87%"}, {"frequency_cm-1": 69, "symmetry": "A (∥ b)", "relative_intensity": 0, "raman_active": true, "kinetic_energy": "F 45%, Sn 37%, Y 19%"}, {"frequency_cm-1": 79, "symmetry": "B (⊥ b)", "relative_intensity": 0, "raman_active": true, "kinetic_energy": "F 68%, Sn 28%"}, {"frequency_cm-1": 91, "symmetry": "B (⊥ b)", "relative_intensity": 0, "raman_active": true, "kinetic_energy": "F 84%"}, {"frequency_cm-1": 122, "symmetry": "A (∥ b)", "relative_intensity": 0, "raman_active": true, "kinetic_energy": "F 55%, Sn 37%"}, {"frequency_cm-1": 131, "symmetry": "A (∥ b)", "relative_intensity": 0, "raman_active": true, "kinetic_energy": "F 82%"}, {"frequency_cm-1": 137, "symmetry": "B (⊥ b)", "relative_intensity": 2, "raman_active": true, "kinetic_energy": "F 87%"}, {"frequency_cm-1": 142, "symmetry": "A (∥ b)", "relative_intensity": 3, "raman_active": true, "kinetic_energy": "F 74%, Sn 21%"}, {"frequency_cm-1": 157, "symmetry": "A (∥ b)", "relative_intensity": 3, "raman_active": true, "kinetic_energy": "F 95%"}, {"frequency_cm-1": 159, "symmetry": "B (⊥ b)", "relative_intensity": 3, "raman_active": true, "kinetic_energy": "F 76%, Y 15%"}, {"frequency_cm-1": 162, "symmetry": "B (⊥ b)", "relative_intensity": 6, "raman_active": true, "kinetic_energy": "F 78%"}, {"frequency_cm-1": 165, "symmetry": "A (∥ b)", "relative_intensity": 4, "raman_active": true, "kinetic_energy": "F 79%, Y 17%"}, {"frequency_cm-1": 176, "symmetry": "A (∥ b)", "relative_intensity": 0, "raman_active": true, "kinetic_energy": "F 84%"}, {"frequency_cm-1": 176, "symmetry": "B (⊥ b)", "relative_intensity": 11, "raman_active": true, "kinetic_energy": "F 90%"}, {"frequency_cm-1": 179, "symmetry": "B (⊥ b)", "relative_intensity": 15, "raman_active": true, "kinetic_energy": "F 88%"}, {"frequency_cm-1": 179, "symmetry": "A (∥ b)", "relative_intensity": 33, "raman_active": true, "kinetic_energy": "F 49%, Y 46%"}, {"frequency_cm-1": 186, "symmetry": "B (⊥ b)", "relative_intensity": 16, "raman_active": true, "kinetic_energy": "Y 49%, F 41%"}, {"frequency_cm-1": 195, "symmetry": "A (∥ b)", "relative_intensity": 17, "raman_active": true, "kinetic_energy": "F 74%, Y 17%"}, {"frequency_cm-1": 196, "symmetry": "B (⊥ b)", "relative_intensity": 63, "raman_active": true, "kinetic_energy": "F 65%, Y 30%"}, {"frequency_cm-1": 197, "symmetry": "A (∥ b)", "relative_intensity": 2, "raman_active": true, "kinetic_energy": "F 88%"}, {"frequency_cm-1": 213, "symmetry": "A (∥ b)", "relative_intensity": 10, "raman_active": true, "kinetic_energy": "F 68%, Y 30%"}, {"frequency_cm-1": 216, "symmetry": "B (⊥ b)", "relative_intensity": 26, "raman_active": true, "kinetic_energy": "F 70%, Y 29%"}, {"frequency_cm-1": 228, "symmetry": "B (⊥ b)", "relative_intensity": 9, "raman_active": true, "kinetic_energy": "F 92%"}, {"frequency_cm-1": 237, "symmetry": "A (∥ b)", "relative_intensity": 2, "raman_active": true, "kinetic_energy": "F 93%"}, {"frequency_cm-1": 242, "symmetry": "B (⊥ b)", "relative_intensity": 14, "raman_active": true, "kinetic_energy": "F 82%, Sn 17%"}, {"frequency_cm-1": 252, "symmetry": "A (∥ b)", "relative_intensity": 4, "raman_active": true, "kinetic_energy": "F 50%, Sn 36%"}, {"frequency_cm-1": 260, "symmetry": "B (⊥ b)", "relative_intensity": 6, "raman_active": true, "kinetic_energy": "F 64%, Sn 20%, Y 16%"}, {"frequency_cm-1": 268, "symmetry": "B (⊥ b)", "relative_intensity": 3, "raman_active": true, "kinetic_energy": "F 80%"}, {"frequency_cm-1": 274, "symmetry": "B (⊥ b)", "relative_intensity": 4, "raman_active": true, "kinetic_energy": "F 62%, Sn 20%, Y 19%"}, {"frequency_cm-1": 276, "symmetry": "A (∥ b)", "relative_intensity": 0, "raman_active": true, "kinetic_energy": "F 91%"}, {"frequency_cm-1": 293, "symmetry": "A (∥ b)", "relative_intensity": 0, "raman_active": true, "kinetic_energy": "F 80%"}, {"frequency_cm-1": 297, "symmetry": "B (⊥ b)", "relative_intensity": 0, "raman_active": true, "kinetic_energy": "F 55%, Y 29%, Sn 16%"}, {"frequency_cm-1": 297, "symmetry": "A (∥ b)", "relative_intensity": 0, "raman_active": true, "kinetic_energy": "F 72%"}, {"frequency_cm-1": 322, "symmetry": "B (⊥ b)", "relative_intensity": 2, "raman_active": true, "kinetic_energy": "F 98%"}, {"frequency_cm-1": 326, "symmetry": "A (∥ b)", "relative_intensity": 2, "raman_active": true, "kinetic_energy": "F 57%, Y 31%"}, {"frequency_cm-1": 425, "symmetry": "A (∥ b)", "relative_intensity": 31, "raman_active": true, "kinetic_energy": "F 93%"}, {"frequency_cm-1": 455, "symmetry": "B (⊥ b)", "relative_intensity": 35, "raman_active": true, "kinetic_energy": "F 94%"}, {"frequency_cm-1": 461, "symmetry": "A (∥ b)", "relative_intensity": 0, "raman_active": true, "kinetic_energy": "F 99%", "motion": "stretches Sn–F"}, {"frequency_cm-1": 475, "symmetry": "B (⊥ b)", "relative_intensity": 1, "raman_active": true, "kinetic_energy": "F 99%", "motion": "stretches Sn–F"}, {"frequency_cm-1": 478, "symmetry": "A (∥ b)", "relative_intensity": 0, "raman_active": true, "kinetic_energy": "F 99%", "motion": "stretches Sn–F"}, {"frequency_cm-1": 541, "symmetry": "A (∥ b)", "relative_intensity": 70, "raman_active": true, "kinetic_energy": "F 85%, Sn 15%", "motion": "stretches Sn–F"}, {"frequency_cm-1": 542, "symmetry": "B (⊥ b)", "relative_intensity": 40, "raman_active": true, "kinetic_energy": "F 85%, Sn 15%", "motion": "stretches Sn–F"}, {"frequency_cm-1": 557, "symmetry": "B (⊥ b)", "relative_intensity": 85, "raman_active": true, "kinetic_energy": "F 87%", "motion": "stretches Sn–F"}, {"frequency_cm-1": 559, "symmetry": "A (∥ b)", "relative_intensity": 49, "raman_active": true, "kinetic_energy": "F 84%, Sn 16%", "motion": "stretches Sn–F"}, {"frequency_cm-1": 563, "symmetry": "B (⊥ b)", "relative_intensity": 100, "raman_active": true, "kinetic_energy": "F 85%, Sn 15%", "motion": "stretches Sn–F"}, {"frequency_cm-1": 570, "symmetry": "A (∥ b)", "relative_intensity": 5, "raman_active": true, "kinetic_energy": "F 81%, Sn 19%", "motion": "stretches Sn–F"}, {"frequency_cm-1": 590, "symmetry": "B (⊥ b)", "relative_intensity": 11, "raman_active": true, "kinetic_energy": "F 96%", "motion": "stretches Sn–F"}, {"frequency_cm-1": 619, "symmetry": "B (⊥ b)", "relative_intensity": 4, "raman_active": true, "kinetic_energy": "F 99%", "motion": "stretches Sn–F"}, {"frequency_cm-1": 637, "symmetry": "A (∥ b)", "relative_intensity": 0, "raman_active": true, "kinetic_energy": "F 99%", "motion": "stretches Sn–F"}]}, "structure": {"cell": {"a": 5.962, "b": 5.676, "c": 8.132, "beta": 102.7}, "sites": [["Y", "2a", 0.1565, 0, 0.1882], ["Sn", "2a", 0.3121, 0.0086, 0.7257], ["F", "2a", 0.0395, 0.7011, 0.0199], ["F", "2a", 0.0534, 0.7873, 0.7064], ["F", "2a", 0.1092, 0.2877, 0.7086], ["F", "2a", 0.2657, 0.0018, 0.4796], ["F", "2a", 0.3693, 0.0091, 0.9731], ["F", "2a", 0.4331, 0.7316, 0.2678], ["F", "2a", 0.4561, 0.2548, 0.2595]], "relaxed_in": "r²SCAN", "starting_structure": "a calculated one from the Alexandria database"}, "ground_state": {"method": "r²SCAN", "program": "dft", "energy_above_hull_meV_per_atom": 8, "magnetic_order": "none"}, "notes_on_the_results": {"notes": ["The second strongest line, at 557 cm⁻¹, is 85% as strong as the strongest, so a small error could make them change places.", "The Born charges, as means over directions and each element's atoms, are 3.88 for Y, 3.89 for Sn and −1.11 for F. A line's dipole needn't follow from the mean Born charges, since their principal values run from −2.14 to −0.65 for F.", "The remaining notes are on the crystal's structure and ground state.", "The crystal lies 8 meV per atom above another structure of this formula, one from the Materials Project in space group P2_1/c."]}, "run_times": {"this_property": ["r²SCAN DFPT Γ-point phonons, permittivity and Born charges with their ground state (18 atoms, 36 k-points, further k-points of its own for the field's response): 92 s on 16 vCPUs (Intel Xeon)."]}}